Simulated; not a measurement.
{"formula": "BaCaTa2O7", "space_group": "Immm", "property": "Seebeck coefficient against doping and temperature", "of": {"carriers": "holes"}, "method": {"name": "Boltzmann equation at a constant relaxation time, on r²SCAN's bands with spin–orbit coupling", "program": "The DFT code and BoltzTraP2 26.3.1", "known_error": "In our only tests with gaps over 1 eV in r²SCAN, on three oxides and TiCoSb, whose gaps reach 2.2 eV, it fell short of all 14 measured coefficients, typically by a third. Our checks add no k-points between the lines that a note describes, so a value can occasionally be off by several times what they show, above all where many bands cross near an edge, as in a supercell."}, "notes": ["Each mass is that of one parabolic band with as many holes and the same conductivity or Seebeck coefficient.", "While one sign of carrier conducts, the coefficient depends on how the relaxation time changes with energy, and not on its length. The second set of values has scattering in proportion to the density of states, which in doped crystals missed measurements by more, nearly always falling short, and sometimes had the wrong sign.", "The highest power factor is sought among the dopings of 10¹⁷ to 10²¹ per cm³ that give the coefficient the carriers' own sign, and leave the Fermi level within 0.5 eV of the gap.", "Doping only moves the Fermi level in the static crystal's bands, which is crude at 10²¹ per cm³. Phonon drag and polarons are left out, and whether the crystal can be so doped or so heated isn't calculated.", "The remaining notes are on the crystal's structure and ground state.", "The gap in r²SCAN is typically 20 to 30% too narrow, by our tests."], "caution": "Some of these results are doubtful; see the notes after them.", "structure": {"cell": {"a": 3.967, "b": 7.741, "c": 20.136}, "sites": [["Ba", "4i", 0, 0, 0.2404], ["Ca", "2a", 0, 0, 0], ["Ca", "2d", 0.5, 0, 0.5], ["Ta", "8l", 0, 0.2514, 0.3998], ["O", "4h", 0, 0.1864, 0.5], ["O", "4i", 0, 0, 0.3824], ["O", "4j", 0.5, 0, 0.0709], ["O", "8l", 0, 0.2441, 0.087], ["O", "8l", 0, 0.3029, 0.3094]], "relaxed_in": "r²SCAN", "starting_structure": "a guess, made by putting other elements into another crystal's structure, and relaxing or resizing it with learned potentials"}, "values": {"net_doping_per_cm3": [1e+18, 1e+19, 1e+20, 1e+21], "seebeck_coefficient_microvolt_per_K": {"300 K": [659, 460, 260, 51], "600 K": [701, 502, 303, 104], "900 K": [735, 536, 338, 143]}, "seebeck_coefficient_with_scattering_by_density_of_states_microvolt_per_K": {"300 K": [692, 493, 294, 56], "600 K": [708, 510, 308, 80], "900 K": [719, 520, 320, 107]}, "seebeck_coefficient_by_axis_microvolt_per_K": {"a": {"300 K": [660, 462, 261, 51], "600 K": [700, 502, 302, 102], "900 K": [730, 532, 333, 136]}, "b": {"300 K": [581, 382, 178, 40], "600 K": [701, 503, 314, 280], "900 K": [916, 718, 528, 375]}, "c": {"300 K": [638, 439, 239, 85], "600 K": [850, 652, 463, 353], "900 K": [1010, 812, 614, 410]}}, "conductivity_over_relaxation_time_1e18_per_ohm_m_s": {"300 K": [0.013, 0.13, 1.3, 12], "600 K": [0.012, 0.12, 1.2, 11], "900 K": [0.011, 0.11, 1.1, 9.5]}, "conductivity_over_relaxation_time_by_axis_1e18_per_ohm_m_s": {"a": {"300 K": [0.038, 0.38, 3.8, 36], "600 K": [0.036, 0.36, 3.6, 32], "900 K": [0.032, 0.32, 3.1, 28]}, "b": {"300 K": [0.00069, 0.0069, 0.061, 0.13], "600 K": [0.0004, 0.004, 0.038, 0.31], "900 K": [0.00056, 0.0056, 0.056, 0.72]}, "c": {"300 K": [4e-05, 0.0004, 0.0038, 0.028], "600 K": [4.7e-05, 0.00047, 0.0048, 0.072], "900 K": [0.00013, 0.0013, 0.013, 0.2]}}, "fermi_level_below_the_valence_band_top_eV": {"300 K": [-0.15, -0.09, -0.03, 0.09], "600 K": [-0.33, -0.21, -0.09, 0.08], "900 K": [-0.53, -0.35, -0.17, 0.05]}, "conductivity_mass_in_electron_masses": {"300 K": [2.2, 2.2, 2.2, 2.3], "600 K": [2.3, 2.3, 2.3, 2.6], "900 K": [2.6, 2.6, 2.6, 3.0]}, "seebeck_mass_in_electron_masses": {"300 K": [3.6, 3.6, 3.4, 1.7], "600 K": [2.5, 2.5, 2.4, 1.9], "900 K": [2.2, 2.2, 2.1, 1.9]}, "highest_power_factor_over_relaxation_time_1e10_W_per_m_K2_s": {"300 K": 10, "600 K": 15, "900 K": 21}, "doping_at_that_power_factor_per_cm3": {"300 K": 2e+20, "600 K": 4e+20, "900 K": 6e+20}, "seebeck_coefficient_at_that_power_factor_microvolt_per_K": {"300 K": 185, "600 K": 182, "900 K": 180}, "gap_of_these_bands_eV": 2.83}, "ground_state": {"method": "r²SCAN", "program": "dft", "energy_above_hull_meV_per_atom": 0, "magnetic_order": "none"}, "notes_on_the_results": {"notes": ["The bands have a gap of 2.83 eV, against a gap of 2.84 eV without spin–orbit coupling.", "Within 0.3 eV of their top, the valence bands have maxima at the zone-boundary point k = (0.5, 0, 0.5) (one valley) and at the zone-boundary point k = (0.5, 0.5, 0.5) (one valley, 0.18 eV lower). Here k is in the reciprocal axes of the conventional cell. Valleys with a barrier of under 15 meV between them count as one. Where two bands cross, the interpolation can make the crossing look like a valley.", "The sums count the calculated bands' states within 1.2 eV of the band edges, with BoltzTraP2's limit on the Fermi function's argument (fd._FD_XMAX) set to 60. For the second set, our script finds the mean squared velocity at each energy in bins of 0.005 meV, on up to eight randomly shifted k-meshes.", "BoltzTraP2 interpolated the bands from 470 k-points that symmetry leaves distinct, and misses further points near the edges by about 1 meV. The crystal's lattice planes lie up to 10.1 Å apart, so each k-point near a band edge was put on a line of 16 across the zone, at right angles to those planes. As a check, the sums were repeated with lines of half as many, and with a Fourier series that is smoother from one line to the next, each time with other random shifts. That changes the given tables of Seebeck coefficients and conductivities by 5% or less, with a coefficient's size taken as at least 86 μV/K and at most 500.", "The values without an axis are for grains of all orientations side by side. It can conduct under 5% as well along b and along c as it does at best, so the coefficient there is of little use."]}, "run_times": {"this_property": ["r²SCAN+SOC single point with band energies, 3 runs (22 atoms, 36 k-points): from 29 s (bands at 32 k-points) to 55 s (bands at 99 k-points) on 16 vCPUs (AMD EPYC), summing to 2.3 min.", "r²SCAN+SOC single point with band energies, 2 runs (22 atoms, 36 k-points, bands at 160 k-points): 3.3 to 4.5 min each on 16 vCPUs (Intel Xeon).", "BoltzTraP2, band interpolation and Boltzmann transport, 3 runs (22 atoms, 16 bands): from 18 s to 20 s (both of those: 470 irreducible k-points) on 4 vCPUs (AMD EPYC), summing to 57 s.", "BoltzTraP2, band interpolation and search for valleys (22 atoms, 16 bands, 156 irreducible k-points): 3 s on 4 vCPUs (AMD EPYC).", "Together these used 2.7 vCPU-hours."]}}